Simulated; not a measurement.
{"formula": "Mg10AuBi4", "space_group": "I4/m", "property": "Bader charges", "method": {"name": "r²SCAN+rVV10, with Bader's analysis of the density", "program": "our DFT code", "known_error": "In our tests on over 100 crystals, our DFT code's and VASP's mean charges of an element differed by 0.01 e in the median, and by about 0.3 e at most, in perchlorates, where our DFT code's match a calculation with all the electrons."}, "notes": ["A Bader charge is not an oxidation state: in a salt it's usually smaller, and in an alloy it also counts how the atoms share the space.", "Our own script averages the atoms' charges, and gives any maximum of the density on a bond between two like atoms of a non-metal or metalloid to those atoms.", "Electrons between the atoms, as in an electride, count as an atom's unless the density has a maximum there.", "The values leave out spin–orbit coupling."], "structure": {"cell": {"a": 10.872, "c": 6.771}, "sites": [["Mg", "4d", 0, 0.5, 0.25], ["Mg", "16i", 0.089, 0.1807, 0.2287], ["Au", "2a", 0, 0, 0], ["Bi", "8h", 0.1989, 0.3981, 0]], "relaxed_in": "r²SCAN+rVV10", "starting_structure": "a calculated one from the Alexandria database"}, "values": {"mean_charges_e": {"Mg": 1.47, "Au": -4.55, "Bi": -2.54}, "mean_basin_volumes_Å3": {"Mg": 8.8, "Au": 64.4, "Bi": 61.8}}, "ground_state": {"method": "r²SCAN+rVV10", "program": "our DFT code", "energy_above_hull_meV_per_atom": 39, "magnetic_order": "none"}, "notes_on_the_results": {"notes": ["The remaining notes are on the crystal's structure and ground state.", "The ground state's Fermi level lies about 0.5 eV above a gap of about 0.5 eV, with 1 electron between them for every 15 atoms."]}, "run_times": {"this_property": ["Our DFT code, r²SCAN+rVV10 single point with Bader charges (15 atoms, 256 k-points): 24 s on 16 vCPUs (AMD EPYC)."]}}